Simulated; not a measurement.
{"film": "amorphous In–Ga–Zn oxide (In:Ga:Zn = 1:3:6)", "defect": "an oxygen vacancy", "method": "Plane-wave PAW DFT in VASP 6.6.1, with the potentials In_d, Ga_d_GW, Zn, O and H, at 450 eV, in a periodic amorphous cell of about 72 metal atoms, made self-consistent at the one k-point (¼, ¼, ¼). Each run begins with a rough one in PBEsol, which in a charged cell gives a BRMIX warning, as it starts from neutral atoms. Every run is a single point at a structure that r²SCAN relaxed in our DFT code, in a cell that a learned potential had quenched. A defect's structure is a minimum from a search about one site. It needn't be the lowest there, nor its charge the stable one. The cell has one defect for about 100 O, and a uniform background cancels any charge. Its O are matched to the perfect film's by the least movement, which also names any vacant site, and a distance from the defect is from the nearest of that site and its H. r²SCAN and LAK are meta-GGAs, and HSE06 is a screened hybrid. A quadrupole coupling, as NMR sees it, is C_Q = eQV_zz/h, where V_zz is the largest principal value in size of the electric field gradient at the nucleus, with the atoms at rest and no spin. η is that tensor's asymmetry, from 0 to 1, and near 1 the sign of C_Q means little. Q is 2.85783 for ²H, −25.58 for ¹⁷O, 772 for ¹¹⁵In, 107 for ⁷¹Ga and 122 for ⁶⁷Zn, in mb (Pyykkö, Mol. Phys. 116, 1328, 2018), the last good to 8%. The cores are frozen, so their polarisation is left out. The atoms described are any H, any hydroxyl's O, the nearest metal to any H on metal and, where electrons are trapped, the nearby metal or pair of metals whose spheres gain most s electrons in r²SCAN. Beside an H, those must also match the metals that hold the electrons in our DFT code. If that leaves no O or no metal, the most changed one is added, which is that within 4 Å whose 1s level the defect moves most, up or down. In, Ga and Zn count as bonded to O within 2.65, 2.35 and 2.5 Å, and to H within 2.45, 2.2 and 2.25, and H to O within 1.3.", "film's_making": "The film is modelled by 8 cubic, periodic and stoichiometric cells of 154 atoms, with no surface and no hydrogen of their own. A learned potential cooled each from a melt, at 10 K/ps from 1,900 to 700 K, at no pressure. r²SCAN relaxed the cells to zero pressure, though a cube keeps a shear stress of about 1 GPa, and aged them: it put a vacancy (neutral, and +2) or a proton at each O, or a hydride beside each metal atom, relaxed, undid that and relaxed again, and kept any form that was over 0.04 eV lower with no O–O or metal–metal bond. A wider search can still find lower ones. A sputtered or ALD film isn't made so, and its structure may differ.", "known_errors": "Against PySCF's r²SCAN with all electrons in 11 small molecules, the gradients at In, Ga and Zn were on average 10 to 12% too small with the usual potentials, and 2 to 4% with semicore ones, which free the next s and p shells. With either they were about 4% too small at O, and 3% too large at H. In four cells of amorphous InGaZnO₄, semicore potentials raised In's by 10%, Ga's by 9% and Zn's by 4%. No value here is corrected for that. In five defects' cells with the usual potentials, a cutoff of 600 eV or four k-points moved an element's in r²SCAN by under 1% on average. No larger cell was tried, and no second code has repeated a film.", "lab_check": "Against seven measured couplings of Zn, Ga and O in crystalline oxides and hydroxides, r²SCAN's median miss was 20%, which misses our bar of 15%, LAK's 20% and HSE06's 18%. r²SCAN's were 20 to 26% too small at three Ga, 43% at the one Zn, and up to 17% too large at three O. With semicore potentials, which we tried afterwards, its median miss was 18%. We found none at In or H, or in a film.", "series": "Quadrupole couplings: oxygen vacancies in amorphous In–Ga–Zn oxide (In:Ga:Zn = 1:3:6)", "cell": {"name": "cell 7, site 102", "atoms_with_no_defect": "In7 Ga21 Zn42 O84", "side_Å": 12.59, "film's_density_g/cm³": 5.44}, "charge": "+2", "metals_about_the_vacant_site_in_the_perfect_film": "GaZn3", "atoms_within_4_Å_of_the_defect_or_described_below,_by_their_numbers_in_this_cell,_xyz_in_Å": "the vacant site: 0.00 0.00 0.00; O 127: 0.26 -0.61 1.57; O 82: 1.30 1.27 -0.85; Zn 51: 1.78 0.45 0.87; Zn 28: -0.15 0.37 -2.10; Zn 49: -0.79 0.98 1.73; Ga 24: -0.08 -2.27 0.93; O 78: -0.89 2.56 0.65; O 72: 1.17 -2.62 -0.33; O 137: -1.30 -1.25 -2.32; O 124: -1.77 -2.61 0.32; Zn 40: 0.89 3.07 -0.23; O 132: 3.38 -0.66 0.63; Ga 9: -2.58 -2.03 -1.22; Zn 68: 2.90 -1.82 -0.82; O 136: -1.27 1.90 -2.78; O 107: -2.48 0.68 2.55; Zn 34: -1.63 3.04 -1.22; Zn 57: 2.68 1.28 -2.30; O 120: 1.21 0.70 -3.53; O 88: 2.50 0.92 2.73", "about_this_form": ["A wider search in r²SCAN has since found a lower form at this site and charge."], "nuclei": [{"nucleus": "¹⁷O of atom 82", "is": "the most changed O within 4 Å", "neighbours_(and_how_many_O_each_metal_has)": "Zn at 1.95 Å (4 O), Zn at 1.96 Å (4 O), Zn at 2.01 Å (4 O), Zn at 2.11 Å (4 O)", "from_the_defect_Å": 2.0, "in_the_perfect_film": "Zn at 1.86 Å (4 O), Zn at 1.89 Å (4 O), Zn at 1.89 Å (4 O)", "moved_from_there_Å": 1.07, "in_the_perfect_film_in_r²SCAN": {"C_Q_MHz": 4.38, "η": 0.09}, "C_Q_MHz": {"r²SCAN": 1.82, "LAK": 1.84, "HSE06": 1.8}, "η": {"r²SCAN": 0.47, "LAK": 0.58, "HSE06": 0.41}}, {"nucleus": "⁶⁷Zn of atom 49", "is": "the most changed metal within 4 Å", "neighbours": "O at 1.90, 1.91, 1.92 and 2.33 Å; nearest metal Zn at 2.76 Å", "from_the_defect_Å": 2.14, "in_the_perfect_film": "O at 1.84, 1.87 and 1.90 Å; nearest metal Zn at 3.03 Å", "moved_from_there_Å": 0.8, "in_the_perfect_film_in_r²SCAN": {"C_Q_MHz": 60.0, "η": 0.19}, "C_Q_MHz": {"r²SCAN": 36.9, "LAK": 37.6, "HSE06": 37.5}, "η": {"r²SCAN": 0.21, "LAK": 0.21, "HSE06": 0.24}}], "other_atoms_within_4_Å": {"columns": "the atom (and its neighbours), its distance from the defect in Å, C_Q in MHz in the perfect film in r²SCAN, the same here in r²SCAN, LAK and HSE06, and η here in r²SCAN", "rows": ["O 127 (GaZn2, was InGaZn) 1.70 5.14 -5.40 -5.06 -5.62 0.50", "Zn 51 (4 O) 2.03 -22.0 20.2 20.6 20.7 0.32", "Zn 28 (4 O) 2.13 -12.9 -12.7 -12.8 -13.3 0.77", "Ga 24 (4 O) 2.46 16.6 28.0 28.0 29.1 0.15", "O 78 (Zn4, was Zn5) 2.79 3.52 3.33 3.23 3.37 0.81", "O 72 (InGaZn) 2.88 4.65 4.99 4.59 5.23 0.34", "O 137 (Ga2Zn) 2.94 5.93 6.65 6.22 6.83 0.18", "O 124 (Ga2Zn) 3.17 5.32 5.18 4.77 5.39 0.43", "Zn 40 (4 O) 3.21 33.2 19.2 19.8 19.6 0.55", "O 132 (InZn3) 3.50 0.88 1.59 1.48 1.70 0.44", "Ga 9 (4 O) 3.50 10.7 13.4 13.3 13.7 0.56", "Zn 68 (4 O) 3.52 16.6 17.7 18.0 17.9 0.56", "O 136 (Zn4) 3.60 -1.79 -1.87 -1.77 1.91 0.97", "O 107 (Ga2Zn2, was GaZn2) 3.62 -3.05 -1.89 -1.78 -1.98 0.72", "Zn 34 (4 O) 3.66 24.5 23.0 23.6 23.6 0.08", "Zn 57 (4 O) 3.76 27.6 -19.5 -19.7 -20.7 0.56", "O 120 (Zn4) 3.80 1.73 -2.06 -1.89 -2.12 0.94", "O 88 (In3Zn) 3.81 4.38 3.53 3.30 3.72 0.45"]}, "run_times": ["r²SCAN ground state, with core levels and field gradients, in VASP, 2 runs (153 to 154 atoms): 504 to 616 s each on 16 vCPUs (AMD EPYC).", "LAK ground state, with core levels and field gradients, in VASP (153 atoms): 402 s on 16 vCPUs (AMD EPYC).", "HSE06 ground state, with core levels and field gradients, in VASP (153 atoms): 2,406 s on 16 vCPUs (Intel Xeon)."]}